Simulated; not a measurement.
{"formula": "HgNpVI6", "space_group": "P312", "property": "refractive index and optical absorption", "method": {"name": "r²SCAN+U+rVV10 by independent particles, moved to HSE06's gap, without excitons, local fields, phonons or spin–orbit coupling", "program": "dft", "known_error": "We have no test on magnets, and in our tests on 54 other crystals with direct gaps over 1.2 eV, it missed the refractive index measured below the gap by 3% on average."}, "notes": ["Spin–orbit coupling, which is left out, splits a partly filled f shell, and may change the gap and this spectrum markedly.", "HSE06 can hold up moments and open a false gap in a compound that is really a metal, as many with one d electron or a mixed valence are.", "The onsets share the error of HSE06's gap. We have no test on such magnets, and in our tests on four magnetic dioxides of actinides HSE06 missed the measured gap by 0.3 eV on average.", "The remaining notes are on the crystal's structure and ground state.", "A partly filled 5f shell has several states in r²SCAN, and a calculation can end in one that is up to 0.1 eV per atom above the lowest, with another gap and another ranking of the magnetic orders.", "The ground state's moments on neptunium are the spins alone, without the orbital moments that spin–orbit coupling brings. The real moments on neptunium, and their order, may be quite different, or they may vanish.", "r²SCAN puts the filled 5f levels of neptunium too high and the empty ones too low, so the real gap may be much wider than r²SCAN's, as it was by 1.5 to 2 eV in our tests of three dioxides.", "r²SCAN+U+rVV10 can choose the wrong magnetic order, or give one to a crystal that really has none."], "caution": "Some of these results are doubtful; see the notes after them.", "values": {"refractive_index_at_long_wavelengths": 2.28, "electronic_permittivity": 5.22, "refractive_index_at_589_nm": 2.18, "refractive_index_at_589_nm_by_polarisation": {"across c": 2.19, "along c": 2.17}, "birefringence_at_long_wavelengths": 0.043, "birefringence_at_589_nm": 0.014, "abbe_number": null, "onset_of_direct_absorption_at_1_per_μm_eV": 1.35, "onset_above_band_gap_eV": 0.28, "onset_of_direct_absorption_at_10_per_μm_eV": 1.43, "direct_absorption_at_589_nm_per_μm": 1.5, "efficiency_of_an_ideal_solar_cell_0.5_μm_thick_by_direct_absorption_percent": 23.2}, "structure": {"cell": {"a": 7.286, "c": 8.678}, "sites": [["Hg", "1a", 0, 0, 0], ["Np", "1d", "1/3", "2/3", 0.5], ["V", "1f", "2/3", "1/3", 0.5], ["I", "6l", 0.3535, 0.0153, 0.6967]], "relaxed_in": "r²SCAN+U+rVV10 (U = 1 eV on V)", "starting_structure": "a calculated one from the Alexandria database"}, "ground_state": {"method": "r²SCAN+U+rVV10", "program": "dft", "energy_above_hull_meV_per_atom": 135, "magnetic_order": "ferromagnetic"}, "notes_on_the_results": {"notes": ["Every transition is moved up by 0.51 eV, which makes the least direct gap 1.33 eV, as in HSE06. The band gap in HSE06 is 1.07 eV, and without a phonon or the flip of a spin nothing is absorbed between the two.", "The transition across r²SCAN+U+rVV10's least direct gap, at M, is weak: its Kane energy 2|p|²/m is 0.02 eV, as a mean over polarisations (0.03 across c and 0.00 along c). The first transition at that point whose mean Kane energy is 1 eV or more lies 2.49 eV higher. But absorption is strong just above that gap, so the transition across the least direct gap doesn't describe the edge.", "The polarisations' onsets lie close together: their spread, from where one reaches 1 per μm to where all do, is 0.01 eV.", "Up to 8 eV, the mean ε₂, smoothed by 0.1 eV, has 5 peaks, of which the lowest in energy and the most prominent are 3.6 at 1.6 eV, 3.4 at 4.3 eV, 4.5 at 5.3 eV and 4.0 at 6.5 eV.", "Light of 589 nm lies above the direct gap, so the index there is the real part of a complex one, which we haven't tested and which can change fast with the wavelength. The mean index rises by 0.5867 from 656 to 486 nm, for an Abbe number of 2.0, which doesn't count, since the crystal absorbs at or near those wavelengths.", "Sunlight (AM1.5G) offers 44.8 mA/cm² above the band gap of 1.07 eV, of which a film 500 nm thick on a mirror, with no reflection at its front, absorbs 32.6 by direct transitions. With only the radiative loss of a perfect absorber with that gap, a film's efficiency would be 23.2%.", "In a magnet one shift for all transitions is crude, and those within an ion's own shell, which colour many such crystals, are missing. With Np, spin–orbit coupling could lower the edge by anything from almost nothing to about 1.2 eV, and no value from this spectrum is corrected for that. If p, d or f levels of Hg, Np and I form a band edge, spin–orbit coupling mixes them, which can brighten a weak or forbidden transition, though not one that parity forbids. r²SCAN+U+rVV10 misplaces the f levels of Np, so the transitions from or to them are unreliable.", "The remaining notes are on the crystal's structure and ground state.", "The crystal's strongest bonds, judged by their lengths, formed layers before its relaxation, and now form a three-dimensional network."]}, "run_times": {"this_property": ["HSE06 single point with band energies, 2 runs (9 atoms, 3×3×3 k-mesh, bands at 4 k-points, spin-polarised): 3.4 to 33 min each on 16 vCPUs (Intel Xeon).", "PBEsol+U single point, 2 runs (9 atoms, 2×2×2 k-mesh, spin-polarised): 23 to 31 s each on 4 vCPUs (Intel Xeon).", "PBEsol+U search for the lowest filling of the orbitals (9 atoms, 2×2×2 k-mesh, spin-polarised, light settings): 4.0 min on 4 vCPUs (Intel Xeon).", "r²SCAN+U+rVV10 single point with independent-particle optics, 2 runs (9 atoms, 192 k-points, spin-polarised): 2.4 min (1 k-point for the optics, 35 empty bands) and 9.7 min (83 empty bands, k·p interpolation between the k-points) on 16 vCPUs (Intel Xeon).", "Together these used 13 vCPU-hours."]}}